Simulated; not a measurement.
{"formula": "Ba2SnBi4", "space_group": "I4/mmm", "property": "plasma frequency and Fermi velocity", "method": {"name": "r²SCAN+rVV10", "program": "The DFT code and BoltzTraP2 26.3.1", "known_error": "In our tests on 28 metals, its plasma frequencies missed the measured ones by 13% in the median and were mostly too high, most of all in the magnets Fe and FeSn, at 1.7 and 2.6 times the measured."}, "notes": ["BoltzTraP2 interpolated the bands from 1352 irreducible k-points. The sums over the Fermi surface are at 300 K, without spin–orbit coupling. The plasma frequency is Drude's, unscreened. All electrons are taken to have one mean free path λ, which isn't calculated. Correlations that make electrons heavier are left out."], "structure": {"cell": {"a": 6.895, "c": 10.693}, "sites": [["Ba", "4c", 0, 0.5, 0], ["Sn", "2a", 0, 0, 0], ["Bi", "8f", 0.25, 0.25, 0.25]], "relaxed_in": "r²SCAN+rVV10", "starting_structure": "a calculated one from the Alexandria database"}, "values": {"plasma_frequency_eV": 5.38, "rms_fermi_velocity_1e5_m_per_s": 8.93, "resistivity_times_mean_free_path_1e-16_ohm_m2": 16.1, "lowest_plasma_frequency_eV": 3.38, "highest_plasma_frequency_eV": 6.15, "resistivity_times_mean_free_path_along_best_axis_1e-16_ohm_m2": 12.8, "resistivity_times_mean_free_path_along_worst_axis_1e-16_ohm_m2": 34.4}, "ground_state": {"method": "r²SCAN+rVV10", "program": "dft", "energy_above_hull_meV_per_atom": 131, "magnetic_order": "none"}, "notes_on_the_results": {"notes": ["The plasma frequency is 6.15 eV in the ab plane and 3.38 along c, with a root mean square of 5.38. On their own k-mesh, these sums have 0.50 states per eV and atom at the Fermi level.", "The resistivity times λ is 12.8 × 10⁻¹⁶ Ω m² in the ab plane and 34.4 along c, with a harmonic mean of 16.1."]}, "run_times": {"this_property": ["r²SCAN+rVV10 single point with band energies (7 atoms, 200 k-points, bands at 40 k-points): 43 s on 4 vCPUs (Intel Xeon).", "r²SCAN+rVV10 single point with band energies, 8 runs (7 atoms, 200 k-points): from 13 s (bands at 320 k-points) to 74 s (bands at 1,352 k-points) on 16 vCPUs, summing to 3.7 min.", "BoltzTraP2, band interpolation and Boltzmann transport, 5 runs (7 atoms, 6 bands): from 7 s (219 irreducible k-points) to 21 s (1,352 irreducible k-points) on 4 vCPUs (AMD EPYC), summing to 56 s.", "Together these used 65 vCPU-minutes."]}}